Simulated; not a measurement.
{"formula": "Ba2SmInSe5", "space_group": "Cmc2_1", "property": "refractive index and optical absorption", "method": {"name": "r²SCAN+rVV10 by independent particles, moved to HSE06's gap, without excitons, local fields, phonons or spin–orbit coupling", "program": "our DFT code"}, "notes": ["The 4f electrons of Sm are held in the core, so every transition from or to them is missing, and the real crystal can absorb light below these onsets.", "Spin–orbit coupling, which is left out, may lower the onsets.", "The onsets share the error of HSE06's gap. In our tests on six semiconductors with 4f electrons in the core, HSE06's gap was narrower than the measured one, mostly an edge of absorption, by 0.35 eV on average and by up to 0.6.", "The remaining notes are on the crystal's structure and ground state.", "Sm is calculated as trivalent, with its 4f electrons held in the core, so their moment and levels are left out. Its PAW file is pslibrary's, regenerated with an added f projector that was set by agreement with VASP.", "Sm's empty 4f level may really lie below the conduction band, and narrow the gap.", "The gap in r²SCAN+rVV10 is typically 20 to 30% too narrow, by our tests."], "caution": "Some of these results are doubtful; see the notes after them.", "structure": {"cell": {"a": 4.302, "b": 18.905, "c": 13.325}, "sites": [["Ba", "4a", 0, 0.1164, 0], ["Ba", "4a", 0, 0.1312, 0.3675], ["Sm", "4a", 0, 0.211, 0.6646], ["In", "4a", 0, 0.4486, 0.2449], ["Se", "4a", 0, 0.0481, 0.6322], ["Se", "4a", 0, 0.2909, 0.021], ["Se", "4a", 0, 0.3143, 0.3158], ["Se", "4a", 0, 0.3588, 0.6813], ["Se", "4a", 0, 0.4948, 0.9166]], "relaxed_in": "r²SCAN+rVV10", "starting_structure": "a measured one from the Crystallography Open Database"}, "values": {"refractive_index_at_long_wavelengths": 2.49, "electronic_permittivity": 6.19, "refractive_index_at_589_nm": 2.76, "refractive_index_at_589_nm_by_polarisation": {"along a": 2.81, "along b": 2.67, "along c": 2.78}, "birefringence_at_long_wavelengths": 0.07, "birefringence_at_589_nm": 0.137, "abbe_number": null, "onset_of_direct_absorption_at_1_per_μm_eV": 2.12, "onset_above_band_gap_eV": 0.15, "onset_of_direct_absorption_at_10_per_μm_eV": 3.34, "direct_absorption_at_589_nm_per_μm": 0.84, "efficiency_of_an_ideal_solar_cell_0.5_μm_thick_by_direct_absorption_percent": 19.1}, "ground_state": {"method": "r²SCAN+rVV10", "program": "our DFT code", "energy_above_hull_meV_per_atom": 0, "magnetic_order_without_4f_moments": "none"}, "notes_on_the_results": {"notes": ["Every transition is moved up by 0.45 eV, which makes the least direct gap 1.97 eV, as in HSE06. That is also its band gap.", "The transition across r²SCAN+rVV10's least direct gap, at Γ, is allowed: its Kane energy 2|p|²/m is 1.14 eV, as a mean over polarisations (0.00 along a, 3.4 along b and 0.00 along c). Another strong transition lies only 0.14 eV higher, and isn't counted.", "Some polarisation reaches 1 per μm at 2.01 eV, and at 2.15 eV all of them do, a spread of 0.14 eV. By axis, it is first reached at 2.14 eV along a, 2.01 eV along b and 2.15 eV along c.", "Up to 9 eV, the mean ε₂, smoothed, has a peak of 9.1 at 6.6 eV.", "Light of 589 nm lies above the direct gap, so the index there is the real part of a complex one, which we haven't tested and which can change fast with the wavelength. The mean index rises by 0.1458 from 656 to 486 nm, for an Abbe number of 12.1, which doesn't count, since the crystal absorbs at or near those wavelengths.", "Sunlight (AM1.5G) offers 15.3 mA/cm² above the band gap of 1.97 eV, of which a film 500 nm thick on a mirror, with no reflection at its front, absorbs 12.5. With only the radiative loss of a perfect absorber with that gap, a film's efficiency would be 19.1%."], "on_the_method": {"known_error": "We have no test with 4f electrons held in the core, and in our tests on 54 other crystals with direct gaps over 1.2 eV, it missed the refractive index measured below the gap by 3% on average."}}, "run_times": {"this_property": ["Our DFT code, HSE06 single point with band energies (18 atoms, 20 k-points, bands at 2 k-points): 3.5 min on 32 vCPUs (Intel Xeon).", "Our DFT code, r²SCAN+rVV10 single point with independent-particle optics, 2 runs (18 atoms, 40 k-points): 2.6 min (1 k-point for the optics, 64 empty bands) and 19 min (125 empty bands) on 4 vCPUs.", "Together these used 3.3 vCPU-hours."]}}